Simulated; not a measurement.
{"formula": "Ca2Ge", "space_group": "Fm-3m", "property": "point defect", "of": {"defect": "interstitial Li"}, "method": {"name": "r²SCAN supercell at one k-point, searched from several starting structures in PBEsol, corrected for its size, and set against HSE06's band edges", "program": "VASP 6.6.1, with our DFT code for the band edges and the permittivity, and pydefect 0.10.1 for the correction"}, "notes": ["Charges from +1 to −1 were calculated, in a supercell of 48 atoms whose images lie 12.4 Å apart. There, at one mean-value k-point, away from Γ, VASP relaxed four defect structures with PBEsol, and then, with r²SCAN, the best at each charge that the defect held. A relaxation stops, often at its first step in the second functional, once it is predicted to gain under 4 meV more in the first or 8 meV in the second, and that gain is counted. One that runs out of steps may have up to 50 meV left. The size correction (after Kumagai and Oba) uses a static permittivity of 15.9.", "Only the nearest neighbours are listed, so longer bonds may be left out."], "values": {"host_band_gap_eV": 1.03, "stable_charges": [1, 0], "transition_levels": [{"charges": "+1/0", "above_valence_band_eV": 1.01, "below_conduction_band_eV": 0.02, "kind": "shallow donor"}], "formation_energy_with_fermi_level_at_valence_band_top_eV": {"+1": -0.83, "0": 0.17}, "formation_energy_with_fermi_level_in_mid_gap_eV": -0.32, "growth_for_these_energies": {"favours_the_defect": "most", "chemical_potentials_from_elements_at_0_K_eV": {"Li": 0.0}, "in_equilibrium_with": ["elemental Li"]}}, "structure": {"cell": {"a": 7.172}, "sites": [["Ca", "8c", 0.25, 0.25, 0.25], ["Ge", "4a", 0, 0, 0]], "relaxed_in": "r²SCAN", "starting_structure": "a calculated one from the Materials Project"}, "ground_state": {"method": "r²SCAN", "program": "our DFT code", "energy_above_hull_meV_per_atom": 0, "magnetic_order": "none"}, "notes_on_the_results": {"notes": ["Aligned by the mean electrostatic potential, HSE06's valence-band top lies 0.20 eV below r²SCAN's, and its conduction-band bottom 0.02 eV above r²SCAN's, whose gap is 0.81 eV with the supercell's settings. Unless it is said below, a deep level stays put while those edges move, so its depth changes by that edge's shift.", "The level (+1/0) is shallow: no deeper state of its electron was found by a search that began in PBEsol, and a hydrogen-like model with a calculated band mass of 0.45 free-electron masses binds it by roughly 0.024 eV.", "At a charge of +1, it has 8 Ca at 3.18 Å and 6 Ge at 3.51 Å.", "With the Fermi level less than 0.83 eV above the valence-band top its energy is below zero, so it would form until it had pushed the Fermi level back.", "The remaining notes are on the crystal's structure and ground state.", "At its size, the gap in r²SCAN is typically 20 to 40% too narrow, by our tests, and can be under half the real one."], "on_the_method": {"known_error": "This sort of defect wasn't checked systematically, but donors' levels deeper than 0.1 eV were 0.4 eV from measured ones on average, and anion vacancies' 0.6 eV; formation energies were 0.5 eV off for Schottky and Frenkel pairs, nearly all in halides, and a like calculation of neutral oxygen vacancies was 0.8 eV off."}}, "run_times": {"this_property": ["Our DFT code, r²SCAN single point (3 atoms, 5×5×5 k-mesh): 4 s on 4 vCPUs (Intel Xeon).", "Our DFT code, HSE06 single point with band energies (3 atoms, 6×6×6 k-mesh, bands at 2 k-points): 12 s on 16 vCPUs (Intel Xeon).", "Our DFT code, r²SCAN single point with band energies (3 atoms, 6×6×6 k-mesh, bands at 4 k-points): 5 s on 4 vCPUs (Intel Xeon).", "Our DFT code, r²SCAN DFPT Γ-point phonons, permittivity and Born charges with their ground state (3 atoms, 6×6×6 k-mesh, further k-points of its own for the field's response): 25 s on 4 vCPUs (Intel Xeon).", "pydefect, finite-size charge corrections, 4 runs: 1 to 2 s each on 4 vCPUs, summing to 7 s.", "Its runs, timed or not, include those on the perfect crystal, and any on an element, but not those behind its hull of competing phases."]}}